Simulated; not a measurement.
{"material": "amorphous B₄₂Si₄₀Al₁₈ oxynitride with 48% N", "family": "silicate glasses and oxynitrides", "design": {"base": "B", "second": "Si", "second_percent": 40, "third": "Al", "third_percent": 18, "fourth": null, "fourth_percent": 0, "nitrogen": 48}, "nominal_atomic_percent": {"Al": 7.59, "B": 17.71, "N": 27.76, "O": 30.07, "Si": 16.87}, "method": "The learned potential PET-MAD-S 1.6 cooled 6 melts of about 101 atoms (starting temperature 4000 to 4200 K) at 110 to 120 K/ps, with its pressure corrected to DFT's, to 45% of their starting temperature, and then to 300 K in a few ps. r²SCAN+rVV10 then relaxed each glass's atoms and volume at 0 K. Springs kept the hot anions from pairing. So fast a quench leaves more disorder than a real glass has, and the composition may really crystallise or unmix. VASP then calculated the cells in r²SCAN+rVV10 at one k-point, without spin. A cell counts as relaxed if no force is over 0.15 eV/Å. A learned potential proposes how the ions follow a strain or a field, and directions in which it slides are pinned. That can leave one cell's modulus a fifth too high. The moduli are Voigt's averages, an upper bound. Neighbours are counted within 1.32 times the cation's usual distance to its three nearest anions, and their means are over the cations. The mean bond length averages each kind of bond's median. The formation energy is from the elements' crystals and molecules, whose runs had their own cutoff and k-meshes, with no correction. The electrons' responses are plain r²SCAN's. The spectrum is of independent electrons on a finer mesh, with the empty bands raised by HSE06's shift. Tauc's line is fitted where α is 30,000 to 200,000 per cm, and no gap is given where it ends well below the cells' lowest transitions. The index is at 633 nm, from ε∞ in a finite field, with that spectrum's dispersion.", "check_against_measurements": {"summary": "Against measurements on dense films and bulk glasses of oxides and oxynitrides, this method's mean error, and its root-mean-square error in a change, were: density 1% low and 5% (45 cases); Young's modulus 18% low and 21% (29 cases); index 1% high and 3% (34 cases); dielectric constant κ 3% low and 37% (76 cases); Tauc gap 13% low and 23% (31 cases, and 1 with no value). Over amorphous materials of all sorts, they were 1% high and 2% for 50 bond lengths, and 1% high and 13% for 53 coordination numbers. No formation energy or thermal conductivity was compared.", "properties": {"density": {"bar": "met", "least_change_taken_as_resolved": "12%"}, "Young's modulus": {"bar": "missed, with an error in a change of 21% (23% among films), against a bar of 11% and 64% for predicting no change", "least_change_taken_as_resolved": "26%"}, "refractive index": {"bar": "missed, with an error in a change of 4.1% among films, against a bar of 3.5% and 19% for predicting no change", "least_change_taken_as_resolved": "7%"}, "dielectric constant κ": {"bar": "missed, with an error in a change of 37% (45% among films), against a bar of 15% and 90% for predicting no change", "least_change_taken_as_resolved": "57%"}, "Tauc gap": {"bar": "missed, with an error in a change of 23%, against a bar of 9% and 39% for predicting no change", "least_change_taken_as_resolved": "26%"}, "mean bond length": {"bar": "missed, with an error in a change of 2.7% among films, against a bar of 2% and 22% for predicting no change", "least_change_taken_as_resolved": "4%"}, "mean coordination number": {"bar": "missed, with an error in a change of 13% (15% among films), against a bar of 10% and 69% for predicting no change", "least_change_taken_as_resolved": "17%"}}}, "caution": "Some of these results are doubtful; see the notes after them.", "density_g_per_cm3": {"mean": 2.532, "standard_error": 0.039, "cells": 6}, "youngs_modulus_gpa": {"mean": 133.362, "standard_error": 6.212, "cells": 6}, "refractive_index": {"mean": 1.744, "standard_error": 0.017, "cells": 4}, "static_dielectric_constant": {"mean": 5.902, "standard_error": 0.225, "cells": 4}, "tauc_gap_ev": {"mean": 4.995, "standard_error": 0.158, "cells": 4}, "mean_coordination": {"mean": 3.59, "standard_error": 0.008, "cells": 6}, "mean_bond_length_angstrom": {"mean": 1.623, "standard_error": 0.002, "cells": 6}, "formation_energy_ev_per_atom": {"mean": -1.894, "standard_error": 0.006, "cells": 6}, "reuss_lower_bound_on_youngs_modulus_gpa": 121.861, "neighbours": {"Al": {"N": {"number": 2.022, "median_distance_angstrom": 1.867}, "O": {"number": 2.109, "median_distance_angstrom": 1.792}}, "B": {"N": {"number": 1.944, "median_distance_angstrom": 1.454}, "O": {"number": 1.028, "median_distance_angstrom": 1.381}}, "N": {"Al": {"number": 0.554, "median_distance_angstrom": 1.867}, "B": {"number": 1.25, "median_distance_angstrom": 1.454}, "Si": {"number": 1.268, "median_distance_angstrom": 1.728}}, "O": {"Al": {"number": 0.53, "median_distance_angstrom": 1.792}, "B": {"number": 0.607, "median_distance_angstrom": 1.381}, "Si": {"number": 1.066, "median_distance_angstrom": 1.63}}, "Si": {"N": {"number": 2.088, "median_distance_angstrom": 1.728}, "O": {"number": 1.912, "median_distance_angstrom": 1.63}}}, "spectrum": {"note": "Near and below the gap it includes the defect states that so fast a quench leaves.", "photon_energy_ev": [4.0, 4.5, 5.0, 5.5, 6.0, 6.5, 7.0, 7.5, 8.0], "epsilon_2": [0.005, 0.015, 0.038, 0.194, 0.34, 0.692, 1.054, 1.451, 1.937]}, "notes_on_the_results": {"known_limit": "Over the 6 cells of amorphous B₄₂Si₄₀Al₁₈ oxynitride with 48% N, 8 of the 108 B atoms have only two neighbours. The learned potential's fast quench often leaves such atoms, so boron's coordination here, and the properties that depend on it, needn't be a real glass's.", "remarks": ["HSE06's highest filled and lowest empty levels at Γ, which may be a defect's, lie 4.51, 4.10, 3.97, 4.82 eV apart in the cells. It puts the six levels on each side of the gap 0.93 eV further apart, on average, than r²SCAN does.", "Tauc's line is fitted to the cells' mean r²SCAN spectrum of independent electrons, raised by that much, where α is 30,000 to 200,000 cm⁻¹. α first reaches 10,000 cm⁻¹ at 5.20 eV and 100,000 cm⁻¹ at 6.45 eV.", "The cells' own indices are 1.768, 1.708, 1.778, 1.720, and those cells' mean density is 2.517 g/cm³."]}, "run_times": ["melt and quench on the learned potential PET-MAD-S 1.6 (with VASP's single points, to correct its pressure), 6 runs (97 to 102 atoms): 2,854 to 6,945 s each on 4 vCPUs (AMD EPYC, Intel Xeon).", "r²SCAN+rVV10 relaxation in VASP, 6 runs (97 to 102 atoms): 249 to 606 s each on 16 vCPUs (AMD EPYC, Intel Xeon).", "r²SCAN response to a field in VASP, 4 runs (102 atoms): 947 to 1,938 s each on 16 vCPUs (AMD EPYC).", "r²SCAN+rVV10 force constants in VASP, 4 runs (102 atoms): 451 to 814 s each on 16 vCPUs (AMD EPYC, Intel Xeon).", "r²SCAN+rVV10 elastic constants in VASP, 6 runs (97 to 102 atoms): 557 to 904 s each on 16 vCPUs (AMD EPYC, Intel Xeon).", "HSE06 levels in VASP, 4 runs (102 atoms): 117 to 163 s each on 16 vCPUs (AMD EPYC).", "r²SCAN optical spectrum in VASP, 4 runs (102 atoms): 328 to 720 s each on 16 vCPUs (AMD EPYC, Intel Xeon)."]}